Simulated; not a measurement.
{"formula": "ScCd7", "space_group": "Cmcm", "property": "Bader charges", "method": {"name": "r²SCAN, with Bader's analysis of the density", "program": "our DFT code", "known_error": "In our tests on over 100 crystals, our DFT code's and VASP's mean charges of an element differed by 0.01 e in the median, and by about 0.3 e at most, in perchlorates, where our DFT code's match a calculation with all the electrons."}, "notes": ["Sites are numbered by element in the order of the structure's list, and are given only where an element's atoms differ by 0.05 e or more.", "A Bader charge is not an oxidation state: in a salt it's usually smaller, and in an alloy it also counts how the atoms share the space.", "Our own script averages the atoms' charges, and gives any maximum of the density on a bond between two like atoms of a non-metal or metalloid to those atoms.", "Electrons between the atoms, as in an electride, count as an atom's unless the density has a maximum there."], "structure": {"cell": {"a": 7.328, "b": 10.053, "c": 9.311}, "sites": [["Sc", "4c", 0, 0.0219, 0.25], ["Cd", "4c", 0, 0.5872, 0.25], ["Cd", "8e", 0.2899, 0, 0], ["Cd", "8f", 0, 0.209, 0.5179], ["Cd", "8g", 0.2019, 0.3005, 0.25]], "relaxed_in": "r²SCAN", "starting_structure": "a calculated one from the Materials Project"}, "values": {"mean_charges_e": {"Sc": 1.43, "Cd": -0.2}, "charges_of_unlike_sites_e": {"Cd1": -0.13, "Cd2": -0.24, "Cd3": -0.17, "Cd4": -0.24}, "mean_basin_volumes_Å3": {"Sc": 13.4, "Cd": 22.6}}, "ground_state": {"method": "r²SCAN", "program": "our DFT code", "energy_above_hull_meV_per_atom": 0, "magnetic_order": "none"}, "run_times": {"this_property": ["Our DFT code, r²SCAN single point with Bader charges (16 atoms, 288 k-points): 20 s on 16 vCPUs (AMD EPYC)."]}}